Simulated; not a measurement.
{"material": "amorphous SiO₂/largely crystalline HfO₂ with an oxide layer of 50% Ge and 50% Mo", "family": "dipole layers between amorphous silica and largely crystalline hafnia", "design": {"dopant": "Mo", "codopant": "Ge", "share": 50}, "added_cations_1e14_per_cm2": {"Ge": 3.63, "Mo": 3.63}, "method": "Learned potentials made this structure. NEP89 quenched the two films, and PET-MAD relaxed them, and then, with every mass set to 25 u, melted the middle of the stack at 5000 K, held it at 3200 K for 4.5 ps, cooled it to 1400 K in 9 ps and then to 100 K, and relaxed it. r²SCAN at 500 eV (PAW, Γ point, dipole correction) then relaxed it for up to 12 steps, towards 0.12 eV/Å. Atoms tagged 0 stayed where the potentials put them, and those tagged 2 moved as one body. The undoped stacks' and crystalline oxides' values were calculated beforehand in the DFT code, with the same PAW files. A threshold shift is the vacuum step of a blank, which is the same stack with a layer of HfO₂, less this stack's.", "check_against_measurements": "This method missed its check: for six elements, differences between mean shifts were 0.32 V off, where 0.25 was allowed and predicting no change gives 0.44. That supports a large change's direction, and not its size. The other quantities are unchecked. No measured shift was compared for Ge. No measured shift was compared for Mo.", "limits": "There is no silicon channel, gate metal or fixed charge, and the layer was put at the interface by hand. The potentials have no explicit long-range electrostatics. PET-MAD's energies favour large dipoles more than r²SCAN's do, so it probably exaggerates differences between layers. The slab's free faces can set its gap. The melt's height is fixed by an assumed volume for each oxide, which the added thickness mostly repeats.", "note": "This is one small glass. Its step scatters from glass to glass by 0.6 to 1.2 V, depending on the layer, so only the mean of many is a prediction. A state's shares are as the DFT code divides it among the atoms, and another division would give other shares.", "zero_of_the_shifts": "The blank only adds HfO₂ to HfO₂, which should shift nothing, yet its vacuum step lies 0.26 ± 0.05 V from that of the stack with no layer, for an unknown cause. So the zero of these shifts is unsure by about that much, and those from the blank were mostly more negative than the measured ones.", "threshold_shift_of_all_cells_V": {"mean": -0.362, "standard_error": 0.067, "cells": 127, "mean_from_the_stack_with_no_layer": -0.097}, "r2SCAN": {"vacuum_step_hafnia_less_silica_eV": 0.099, "slab_gap_eV": 1.873, "highest_filled_state_shares": {"O": 0.95, "Si": 0.0, "Hf": 0.05, "Mo": 0.0, "Ge": 0.0}, "lowest_empty_state_shares": {"O": 0.38, "Si": 0.0, "Hf": 0.01, "Mo": 0.56, "Ge": 0.05}, "threshold_shift_V": -1.643, "largest_force_left_eV_per_angstrom": 0.101, "dopants": {"Ge": {"effective_coordination_number": 4.15, "oxygen_bond_angstrom": 1.777, "share_of_its_oxygens_on_Si": 0.25, "share_of_its_oxygens_on_Hf": 0.44}, "Mo": {"effective_coordination_number": 3.74, "oxygen_bond_angstrom": 1.779, "share_of_its_oxygens_on_Si": 0.06, "share_of_its_oxygens_on_Hf": 0.47}}, "Si_O_Si_bridges": 44, "oxygens_on_one_Si": 8, "O_O_bonds": 0}, "structure_from_the_learned_potentials": {"cell_angstrom": [10.5, 10.5, 30.0], "elements": "O Si Si Si O O O Si O O O O O O O Si O O Si Si O O Si O O Si O O Si O Si O Si O Si O O O Si O O O O O Si Si O O O Si O O O O Si O O Si O O O O O Si O Si O Si Si Si O O O O O Hf O Hf O O Hf Hf Hf Hf Hf O O O Hf O O O O Hf O Hf O O O O O O O O O O O O O Hf O Hf Hf O Hf Hf O O O O Hf Hf O O O Hf O O Hf O Hf Hf Hf O O O Hf O O O O Hf O O O O O Mo O O Ge O Ge O Ge O Mo Mo O O O O O O O Ge O O Mo O O O", "tags": "1110101001101010110001001000111010000111111011110110101010000101001110101111211111112121212222212212122212221221222111112111222111222211221221211111111111111111111111111111", "positions_angstrom": [[2.078, 3.819, 16.116], [5.841, 9.738, 10.106], [2.198, 6.529, 13.132], [6.634, 8.382, 7.45], [4.792, 3.443, 14.157], [3.826, 2.789, 8.765], [6.681, 0.45, 10.848], [9.465, 2.589, 8.218], [0.504, 2.255, 7.754], [5.749, 7.157, 13.203], [10.167, 9.262, 11.71], [0.215, 10.23, 7.711], [5.508, 8.598, 11.187], [9.564, 5.928, 6.03], [4.314, 10.211, 9.695], [0.152, 10.073, 6.076], [2.593, 6.063, 14.583], [7.182, 5.431, 11.402], [8.408, 1.641, 5.781], [4.251, 2.934, 7.225], [5.741, 6.997, 7.452], [5.742, 1.444, 15.939], [5.97, 5.375, 7.373], [7.142, 5.053, 6.309], [4.997, 6.133, 10.606], [5.689, 0.572, 6.043], [8.088, 7.968, 6.907], [10.138, 7.206, 8.341], [9.632, 2.828, 11.345], [1.356, 5.385, 12.361], [6.06, 4.945, 10.373], [8.391, 1.663, 7.416], [4.026, 2.967, 10.371], [6.766, 9.087, 8.892], [2.854, 0.858, 6.089], [1.548, 0.157, 5.417], [4.211, 0.313, 5.373], [1.58, 0.699, 9.876], [0.205, 6.655, 9.725], [8.75, 6.921, 13.028], [5.508, 3.476, 10.781], [7.72, 9.735, 12.84], [3.044, 4.138, 10.85], [4.683, 4.481, 6.926], [5.604, 8.052, 14.541], [1.192, 8.692, 11.677], [1.258, 7.719, 10.376], [9.211, 2.562, 9.802], [3.076, 2.492, 6.164], [8.678, 5.767, 11.844], [0.908, 5.185, 9.76], [6.43, 4.784, 8.809], [9.384, 6.521, 10.626], [9.149, 4.119, 7.821], [4.934, 7.235, 11.792], [2.651, 0.53, 7.699], [1.234, 7.872, 13.128], [9.586, 7.378, 6.807], [9.504, 0.503, 5.382], [8.792, 3.213, 5.382], [6.974, 1.133, 5.192], [3.645, 1.629, 11.195], [6.045, 9.573, 6.537], [3.026, 0.277, 10.558], [5.433, 1.809, 7.08], [8.686, 4.574, 6.327], [8.973, 1.528, 12.05], [7.549, 0.734, 12.218], [1.498, 4.414, 11.078], [1.196, 0.878, 8.333], [9.208, 4.239, 12.085], [10.424, 8.464, 5.91], [2.314, 3.014, 18.451], [2.46, 10.215, 18.946], [1.15, 10.309, 21.137], [8.758, 6.209, 19.485], [10.174, 1.115, 22.992], [3.183, 3.303, 20.496], [5.395, 7.505, 21.08], [6.798, 9.011, 18.776], [6.292, 0.658, 18.024], [10.228, 1.486, 20.626], [10.04, 8.944, 20.646], [6.696, 9.44, 20.782], [6.674, 4.894, 24.381], [2.754, 5.274, 20.462], [4.926, 8.846, 24.746], [4.819, 2.38, 21.215], [4.926, 7.478, 23.275], [7.39, 4.763, 19.754], [3.17, 3.643, 22.795], [6.674, 6.362, 22.986], [10.178, 3.643, 22.798], [10.174, 4.892, 24.384], [3.172, 1.114, 22.99], [6.409, 4.552, 17.865], [4.921, 3.596, 24.746], [1.427, 8.842, 24.747], [6.9, 2.698, 18.372], [10.173, 6.362, 22.991], [6.572, 0.814, 20.0], [1.426, 3.596, 24.758], [1.423, 0.785, 24.808], [8.424, 0.789, 24.806], [5.029, 9.638, 17.084], [8.42, 6.04, 24.805], [6.681, 3.641, 22.798], [4.925, 0.787, 24.8], [4.981, 4.273, 19.587], [4.925, 2.228, 23.274], [6.682, 8.891, 22.792], [3.449, 5.636, 16.299], [1.423, 7.477, 23.272], [1.423, 6.039, 24.805], [8.425, 7.479, 23.273], [1.331, 6.488, 19.449], [10.422, 2.034, 16.297], [1.456, 2.43, 21.086], [0.361, 7.339, 16.116], [1.311, 7.793, 21.089], [10.174, 10.139, 24.378], [4.454, 6.287, 19.916], [3.163, 7.794, 19.514], [0.236, 9.996, 16.9], [3.176, 6.363, 22.99], [6.676, 10.142, 24.377], [10.176, 8.892, 22.791], [8.506, 2.396, 21.132], [6.65, 2.884, 20.448], [8.41, 7.549, 20.988], [1.423, 2.23, 23.282], [8.426, 2.232, 23.279], [3.173, 10.139, 24.377], [8.429, 3.597, 24.756], [4.549, 3.933, 16.855], [9.971, 10.494, 19.234], [3.173, 4.891, 24.382], [6.678, 1.113, 22.987], [10.142, 4.719, 17.155], [4.926, 6.039, 24.808], [8.428, 8.846, 24.748], [6.312, 7.832, 17.208], [3.173, 8.891, 22.79], [2.257, 6.052, 17.725], [6.981, 8.274, 15.375], [4.411, 9.974, 20.755], [10.246, 2.32, 18.697], [0.682, 8.893, 15.608], [9.875, 9.311, 14.399], [7.031, 3.938, 15.779], [3.594, 2.436, 17.268], [3.134, 1.216, 16.021], [9.078, 8.662, 12.966], [4.5, 1.593, 18.455], [9.727, 0.844, 17.661], [0.749, 2.994, 11.353], [6.183, 2.71, 14.78], [0.691, 3.4, 17.192], [6.832, 1.731, 13.314], [2.498, 9.123, 15.545], [3.395, 7.117, 12.229], [10.195, 7.68, 19.002], [8.53, 10.154, 21.211], [4.818, 7.144, 15.695], [2.448, 9.719, 11.653], [3.963, 10.158, 15.779], [8.117, 0.571, 17.156], [4.803, 9.488, 14.344], [2.763, 9.454, 20.425], [10.389, 5.199, 19.833], [5.089, 6.319, 17.983], [7.632, 6.321, 17.7]]}, "structure_after_r2SCAN": {"cell_angstrom": [10.5, 10.5, 30.0], "elements": "O Si Si Si O O O Si O O O O O O O Si O O Si Si O O Si O O Si O O Si O Si O Si O Si O O O Si O O O O O Si Si O O O Si O O O O Si O O Si O O O O O Si O Si O Si Si Si O O O O O Hf O Hf O O Hf Hf Hf Hf Hf O O O Hf O O O O Hf O Hf O O O O O O O O O O O O O Hf O Hf Hf O Hf Hf O O O O Hf Hf O O O Hf O O Hf O Hf Hf Hf O O O Hf O O O O Hf O O O O O Mo O O Ge O Ge O Ge O Mo Mo O O O O O O O Ge O O Mo O O O", "tags": "1110101001101010110001001000111010000111111011110110101010000101001110101111211111112121212222212212122212221221222111112111222111222211221221211111111111111111111111111111", "positions_angstrom": [[1.889, 3.23, 16.079], [5.797, 9.599, 10.142], [2.17, 6.301, 13.16], [6.634, 8.382, 7.45], [4.537, 2.951, 14.294], [3.826, 2.789, 8.765], [6.607, 0.316, 10.89], [9.465, 2.589, 8.218], [0.504, 2.255, 7.754], [5.724, 6.79, 13.157], [10.172, 9.12, 11.803], [0.215, 10.23, 7.711], [5.507, 8.421, 11.205], [9.564, 5.928, 6.03], [4.259, 10.036, 9.728], [0.152, 10.073, 6.076], [2.537, 5.632, 14.536], [7.144, 5.351, 11.36], [8.408, 1.641, 5.781], [4.251, 2.934, 7.225], [5.741, 6.997, 7.452], [5.644, 0.826, 15.933], [5.97, 5.375, 7.373], [7.142, 5.053, 6.309], [4.909, 6.0, 10.57], [5.689, 0.572, 6.043], [8.088, 7.968, 6.907], [10.138, 7.206, 8.341], [9.56, 2.72, 11.342], [1.248, 5.296, 12.29], [6.017, 4.857, 10.36], [8.391, 1.663, 7.416], [3.998, 2.873, 10.38], [6.766, 9.087, 8.892], [2.854, 0.858, 6.089], [1.548, 0.157, 5.417], [4.211, 0.313, 5.373], [1.566, 0.621, 9.87], [0.182, 6.566, 9.712], [8.72, 6.776, 13.007], [5.484, 3.382, 10.766], [7.697, 9.587, 12.851], [2.989, 4.008, 10.884], [4.683, 4.481, 6.926], [5.53, 7.474, 14.609], [1.184, 8.536, 11.758], [1.226, 7.593, 10.434], [9.155, 2.509, 9.786], [3.076, 2.492, 6.164], [8.639, 5.648, 11.822], [0.892, 5.091, 9.698], [6.43, 4.784, 8.809], [9.35, 6.378, 10.586], [9.149, 4.119, 7.821], [4.885, 7.06, 11.795], [2.651, 0.53, 7.699], [1.248, 7.695, 13.218], [9.586, 7.378, 6.807], [9.504, 0.503, 5.382], [8.792, 3.213, 5.382], [6.974, 1.133, 5.192], [3.64, 1.51, 11.168], [6.045, 9.573, 6.537], [2.986, 0.154, 10.577], [5.433, 1.809, 7.08], [8.686, 4.574, 6.327], [8.892, 1.412, 12.024], [7.499, 0.58, 12.24], [1.436, 4.305, 11.034], [1.196, 0.878, 8.333], [9.134, 4.116, 12.085], [10.424, 8.464, 5.91], [2.182, 2.302, 18.437], [2.374, 9.534, 19.07], [1.0, 9.505, 21.205], [8.663, 5.416, 19.532], [10.034, 0.276, 23.028], [3.048, 2.559, 20.585], [5.25, 6.674, 21.115], [6.663, 8.252, 18.843], [6.213, -0.072, 18.074], [10.107, 0.72, 20.662], [9.892, 8.151, 20.706], [6.526, 8.694, 20.847], [6.534, 4.055, 24.417], [2.614, 4.522, 20.434], [4.785, 8.007, 24.781], [4.681, 1.607, 21.249], [4.785, 6.639, 23.311], [7.308, 3.971, 19.803], [3.029, 2.804, 22.831], [6.533, 5.523, 23.022], [10.037, 2.804, 22.834], [10.033, 4.053, 24.42], [3.031, 0.275, 23.026], [6.288, 3.825, 17.961], [4.78, 2.758, 24.782], [1.286, 8.004, 24.783], [6.77, 1.955, 18.4], [10.032, 5.523, 23.027], [6.449, 0.061, 20.04], [1.285, 2.757, 24.794], [1.282, -0.054, 24.844], [8.283, -0.05, 24.842], [4.927, 8.94, 17.151], [8.28, 5.202, 24.84], [6.54, 2.802, 22.834], [4.784, -0.052, 24.836], [4.88, 3.543, 19.659], [4.784, 1.389, 23.31], [6.541, 8.052, 22.828], [3.328, 4.953, 16.249], [1.283, 6.638, 23.308], [1.282, 5.2, 24.841], [8.284, 6.64, 23.309], [1.211, 5.758, 19.43], [10.41, 1.165, 16.321], [1.354, 1.624, 21.112], [0.161, 6.662, 15.822], [1.172, 6.982, 21.116], [10.033, 9.3, 24.414], [4.306, 5.546, 19.904], [3.03, 7.08, 19.547], [0.1, 9.129, 17.036], [3.035, 5.524, 23.026], [6.536, 9.304, 24.413], [10.036, 8.053, 22.827], [8.37, 1.584, 21.169], [6.525, 2.116, 20.509], [8.32, 6.702, 21.049], [1.283, 1.391, 23.317], [8.285, 1.393, 23.315], [3.032, 9.3, 24.413], [8.288, 2.758, 24.792], [4.404, 3.22, 16.923], [9.805, 9.717, 19.303], [3.032, 4.053, 24.418], [6.537, 0.275, 23.023], [9.94, 3.854, 17.148], [4.785, 5.2, 24.844], [8.287, 8.007, 24.784], [6.238, 7.093, 17.255], [3.033, 8.052, 22.826], [2.156, 5.441, 17.654], [6.898, 7.682, 15.451], [4.315, 9.18, 20.858], [10.146, 1.536, 18.723], [0.574, 8.263, 15.586], [9.804, 9.028, 14.488], [6.86, 3.393, 15.868], [3.511, 1.714, 17.358], [3.023, 0.545, 16.081], [9.039, 8.511, 13.006], [4.403, 0.84, 18.512], [9.641, 0.063, 17.722], [0.677, 2.891, 11.311], [5.955, 2.215, 14.883], [0.586, 2.618, 17.157], [6.739, 1.509, 13.344], [2.398, 8.437, 15.709], [3.352, 6.951, 12.268], [10.064, 6.913, 19.024], [8.372, 9.331, 21.278], [4.787, 6.447, 15.676], [2.402, 9.608, 11.682], [3.844, 9.486, 15.883], [8.029, -0.176, 17.196], [4.672, 8.876, 14.431], [2.644, 8.694, 20.512], [10.316, 4.425, 19.801], [4.96, 5.593, 17.971], [7.519, 5.585, 17.775]]}, "run_times": ["melt and quench of 2 cells with the learned potential PET-MAD, 64 runs (172 atoms): 2,213 to 8,244 s each on 4 vCPUs (AMD EPYC, Intel Xeon).", "r²SCAN relaxation, 128 runs (172 atoms): 115 to 1,035 s each on 16 vCPUs (AMD EPYC, Intel Xeon).", "HSE06 single point, 4 runs (172 atoms): 483 to 725 s each on 16 vCPUs (AMD EPYC, Intel Xeon)."]}